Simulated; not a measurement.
{"material": "amorphous La₉₅Sc₅ oxynitride with 19% N", "family": "amorphous high-κ oxides", "design": {"base": "La", "second": "Sc", "second_percent": 5, "third": null, "third_percent": 0, "fourth": null, "fourth_percent": 0, "nitrogen": 19}, "nominal_atomic_percent": {"La": 40.09, "N": 10.98, "O": 46.82, "Sc": 2.11}, "method": "One cell of this glass, which learned potentials quenched from the melt and DFT then relaxed. One cell's values scatter about the glass's. Springs kept the hot anions from pairing. So fast a quench leaves more disorder than a real glass has, and the composition may really crystallise or unmix. VASP then calculated the cells in r²SCAN+rVV10 at one k-point, without spin. A cell counts as relaxed if no force is over 0.15 eV/Å. A learned potential proposes how the ions follow a strain or a field, and directions in which it slides are pinned. That can leave one cell's modulus a fifth too high. The moduli are Voigt's averages, an upper bound. Neighbours are counted within 1.32 times the cation's usual distance to its three nearest anions, and their means are over the cations. The mean bond length averages each kind of bond's median. The formation energy is from the elements' crystals and molecules, whose runs had their own cutoff and k-meshes, with no correction. The electrons' responses are plain r²SCAN's. The spectrum is of independent electrons on a finer mesh, with the empty bands raised by HSE06's shift. Tauc's line is fitted where α is 30,000 to 200,000 per cm, and no gap is given where it ends well below the cells' lowest transitions. The index is at 633 nm, from ε∞ in a finite field, with that spectrum's dispersion.", "check_against_measurements": {"summary": "Against measurements on dense films and bulk glasses of oxides and oxynitrides, this method's mean error, and its root-mean-square error in a change, were: density 1% low and 5% (45 cases); Young's modulus 18% low and 21% (29 cases); index 1% high and 3% (34 cases); dielectric constant κ 3% low and 37% (76 cases); Tauc gap 13% low and 23% (31 cases, and 1 with no value). Over amorphous materials of all sorts, they were 1% high and 2% for 50 bond lengths, and 1% high and 13% for 53 coordination numbers. No formation energy or thermal conductivity was compared.", "properties": {"density": {"bar": "met", "least_change_taken_as_resolved": "12%"}, "Young's modulus": {"bar": "missed, with an error in a change of 21% (23% among films), against a bar of 11% and 64% for predicting no change", "least_change_taken_as_resolved": "26%"}, "refractive index": {"bar": "missed, with an error in a change of 4.1% among films, against a bar of 3.5% and 19% for predicting no change", "least_change_taken_as_resolved": "7%"}, "dielectric constant κ": {"bar": "missed, with an error in a change of 37% (45% among films), against a bar of 15% and 90% for predicting no change", "least_change_taken_as_resolved": "57%"}, "Tauc gap": {"bar": "missed, with an error in a change of 23%, against a bar of 9% and 39% for predicting no change", "least_change_taken_as_resolved": "26%"}, "mean bond length": {"bar": "missed, with an error in a change of 2.7% among films, against a bar of 2% and 22% for predicting no change", "least_change_taken_as_resolved": "4%"}, "mean coordination number": {"bar": "missed, with an error in a change of 13% (15% among films), against a bar of 10% and 69% for predicting no change", "least_change_taken_as_resolved": "17%"}}}, "known_limit": "In the comparison with measurements, five of nine films with much La or Zr had a calculated κ of 1.6 to 1.8 times the measured one, though two of LaLuO₃ had a third too little. So a rise in κ that comes from adding either may not be real.", "atoms_in_the_cell": {"La": 39, "N": 11, "O": 45, "Sc": 2}, "density_g_per_cm3": 6.131, "youngs_modulus_gpa": 76.975, "mean_coordination": 5.976, "mean_bond_length_angstrom": 2.46, "formation_energy_ev_per_atom": -3.159, "bulk_modulus_gpa": 67.036, "shear_modulus_gpa": 29.411, "failures": [], "structure_from_the_learned_potential": {"cubic_cell_side_angstrom": 11.989, "positions_angstrom": {"La": [[0.815, 10.819, 6.768], [7.492, 10.173, 2.549], [3.23, 11.28, 1.854], [3.291, 3.881, 2.88], [11.714, 9.934, 2.654], [6.829, 1.74, 2.519], [4.166, 2.445, 11.346], [6.342, 2.297, 6.091], [1.037, 0.455, 11.108], [10.315, 9.58, 8.791], [9.367, 7.159, 1.6], [9.587, 1.1, 5.227], [10.194, 3.506, 1.89], [9.561, 11.782, 0.026], [7.138, 7.78, 6.863], [1.154, 8.479, 11.469], [2.614, 1.397, 5.258], [5.146, 11.015, 4.965], [7.363, 2.532, 9.827], [1.202, 3.39, 7.997], [7.117, 5.153, 4.127], [2.724, 8.575, 4.462], [9.213, 4.463, 7.065], [10.289, 1.259, 8.595], [11.947, 3.93, 4.753], [4.462, 7.514, 1.878], [6.536, 5.003, 0.46], [3.556, 5.563, 6.033], [5.983, 11.6, 11.543], [10.578, 7.453, 5.145], [3.931, 8.956, 8.329], [0.718, 4.043, 11.619], [3.354, 0.504, 8.721], [0.801, 6.876, 8.123], [9.92, 5.738, 10.168], [6.875, 11.293, 8.155], [0.851, 6.381, 2.263], [6.958, 8.179, 10.5], [3.632, 5.884, 10.41]], "N": [[2.078, 2.498, 10.176], [8.093, 6.263, 8.57], [2.167, 3.685, 5.523], [3.121, 6.298, 3.499], [7.827, 9.894, 0.332], [11.312, 1.808, 3.736], [0.945, 3.915, 2.261], [1.538, 1.05, 7.308], [5.658, 9.72, 6.703], [3.474, 0.113, 11.662], [11.498, 2.0, 0.336]], "O": [[6.469, 2.114, 0.164], [5.242, 7.03, 11.724], [2.429, 7.729, 9.724], [8.208, 1.169, 7.464], [6.764, 6.624, 2.342], [5.557, 10.096, 9.805], [4.561, 0.772, 6.571], [1.814, 6.353, 0.094], [2.614, 7.749, 6.607], [10.631, 5.791, 3.276], [2.34, 8.962, 1.685], [11.425, 8.266, 1.142], [10.68, 5.251, 0.42], [9.483, 3.442, 9.336], [2.763, 5.19, 8.188], [5.673, 4.381, 10.192], [5.656, 11.729, 1.979], [4.886, 9.311, 3.322], [6.996, 3.622, 7.785], [10.568, 11.509, 7.014], [5.47, 3.264, 4.023], [5.547, 1.079, 9.5], [8.085, 9.331, 8.501], [10.813, 2.681, 6.733], [0.493, 8.251, 3.964], [2.368, 10.918, 4.829], [2.137, 10.513, 8.634], [8.329, 0.374, 10.247], [2.659, 1.442, 2.787], [9.566, 9.037, 3.261], [5.87, 5.734, 6.303], [8.224, 6.52, 11.678], [7.895, 3.922, 2.106], [7.065, 0.403, 4.7], [0.106, 4.963, 9.493], [11.506, 8.67, 7.04], [8.664, 0.268, 2.141], [11.363, 7.833, 9.908], [11.389, 5.65, 6.458], [8.385, 3.24, 5.094], [0.78, 11.585, 1.38], [4.212, 4.37, 0.767], [5.302, 7.142, 8.843], [11.108, 11.339, 10.174], [8.521, 6.483, 5.474]], "Sc": [[6.271, 5.358, 8.447], [0.651, 1.671, 2.192]]}}, "structure_relaxed_by_dft": {"cubic_cell_side_angstrom": 12.0, "positions_angstrom": {"La": [[0.819, 10.843, 6.759], [7.48, 10.19, 2.549], [3.243, 11.293, 1.865], [3.292, 3.889, 2.872], [11.714, 9.949, 2.646], [6.836, 1.754, 2.518], [4.18, 2.461, 11.332], [6.352, 2.308, 6.105], [1.055, 0.464, 11.133], [10.326, 9.602, 8.809], [9.37, 7.167, 1.607], [9.604, 1.072, 5.236], [10.204, 3.497, 1.907], [9.584, 11.774, 0.049], [7.139, 7.776, 6.884], [1.154, 8.51, 11.47], [2.62, 1.407, 5.252], [5.151, 11.032, 4.958], [7.389, 2.532, 9.832], [1.199, 3.397, 8.017], [7.128, 5.158, 4.133], [2.722, 8.589, 4.457], [9.235, 4.457, 7.075], [10.322, 1.261, 8.618], [11.963, 3.921, 4.762], [4.43, 7.507, 1.854], [6.53, 5.02, 0.458], [3.552, 5.558, 6.039], [5.993, 11.623, 11.529], [10.58, 7.47, 5.151], [3.937, 8.947, 8.33], [0.712, 4.05, 11.639], [3.365, 0.471, 8.721], [0.794, 6.906, 8.114], [9.94, 5.752, 10.185], [6.894, 11.3, 8.14], [0.837, 6.396, 2.263], [6.958, 8.178, 10.499], [3.612, 5.884, 10.408]], "N": [[2.065, 2.51, 10.206], [8.105, 6.244, 8.595], [2.155, 3.677, 5.544], [3.104, 6.3, 3.518], [7.817, 9.907, 0.342], [11.366, 1.756, 3.78], [0.939, 3.893, 2.286], [1.568, 1.034, 7.315], [5.669, 9.732, 6.683], [3.481, 0.126, 11.683], [11.495, 2.01, 0.357]], "O": [[6.466, 2.128, 0.168], [5.229, 7.045, 11.72], [2.432, 7.745, 9.732], [8.237, 1.193, 7.49], [6.689, 6.599, 2.344], [5.557, 10.11, 9.786], [4.569, 0.778, 6.562], [1.835, 6.384, 0.113], [2.616, 7.759, 6.606], [10.646, 5.827, 3.3], [2.31, 8.976, 1.692], [11.405, 8.305, 1.115], [10.693, 5.25, 0.449], [9.522, 3.443, 9.368], [2.769, 5.19, 8.195], [5.682, 4.377, 10.196], [5.676, 11.757, 1.971], [4.858, 9.338, 3.281], [7.026, 3.623, 7.796], [10.573, 11.529, 7.033], [5.474, 3.267, 4.032], [5.57, 1.086, 9.48], [8.097, 9.34, 8.497], [10.85, 2.682, 6.762], [0.484, 8.278, 3.97], [2.392, 10.929, 4.829], [2.138, 10.509, 8.618], [8.354, 0.358, 10.268], [2.677, 1.449, 2.778], [9.564, 9.033, 3.277], [5.878, 5.693, 6.311], [8.225, 6.531, 11.698], [7.911, 3.953, 2.089], [7.066, 0.413, 4.737], [0.121, 4.992, 9.512], [11.505, 8.688, 7.048], [8.671, 0.286, 2.159], [11.362, 7.848, 9.907], [11.417, 5.657, 6.462], [8.415, 3.232, 5.078], [0.794, 11.602, 1.385], [4.179, 4.368, 0.743], [5.32, 7.139, 8.835], [11.153, 11.326, 10.218], [8.519, 6.489, 5.481]], "Sc": [[6.282, 5.346, 8.452], [0.657, 1.661, 2.208]]}}, "run_times": ["melt and quench on the learned potential PET-MAD-S 1.6 (with VASP's single points, to correct its pressure), 6 runs (97 to 102 atoms): 5,317 to 12,407 s each on 4 vCPUs (AMD EPYC, Intel Xeon).", "r²SCAN+rVV10 relaxation in VASP, 6 runs (97 to 102 atoms): 605 to 7,498 s each on 16 vCPUs (AMD EPYC, Intel Xeon).", "r²SCAN response to a field in VASP, 4 runs (97 to 102 atoms): 3,163 to 8,074 s each on 16 vCPUs (AMD EPYC, Intel Xeon).", "r²SCAN+rVV10 force constants in VASP, 4 runs (97 to 102 atoms): 1,412 to 2,593 s each on 16 vCPUs (AMD EPYC, Intel Xeon).", "r²SCAN+rVV10 elastic constants in VASP, 6 runs (97 to 102 atoms): 2,274 to 4,619 s each on 16 vCPUs (AMD EPYC, Intel Xeon).", "HSE06 levels in VASP, 4 runs (97 to 102 atoms): 450 to 675 s each on 16 vCPUs (AMD EPYC, Intel Xeon).", "r²SCAN optical spectrum in VASP (using only 16 of the vCPUs, for memory), 3 runs (102 atoms): 1,414 to 2,704 s each on 60 vCPUs (AMD EPYC, Intel Xeon).", "r²SCAN optical spectrum in VASP (97 atoms): 2,195 s on 16 vCPUs (AMD EPYC).", "r²SCAN optical spectrum in VASP, with no result as it ran out of memory, 3 runs: 1,262 to 2,539 s each on 16 vCPUs (AMD EPYC, Intel Xeon)."]}